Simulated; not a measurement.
{"formula": "VSbSe", "space_group": "C2/m", "property": "magnetic ground state among collinear orders", "method": {"name": "r²SCAN+rVV10", "program": "dft", "known_error": "On metals of V to Ni other than oxides and halides in our tests, it told rightly whether a magnet has a net moment or is an antiferromagnet in 82 of 96, made strong magnets' net moments 14% too large on average, and gave moments to 13 of 22 that have no magnetic order. Its competing phases and elements may have used any of our builds. Put on one zero, their energies agreed within 0.13 meV per atom in nine of ten, but about one magnetic run in fifty ended in another state."}, "notes": ["The moments are spins alone, and a site's is that within a sphere whose radius is about 0.4 of its atom's shortest bond.", "The values with spin–orbit coupling rest on a further run, with no atom moved and the spins started along c. All the others leave it out.", "Plain r²SCAN's moments in the antiferromagnetic metals that we tested were about right where the measured ones are large, but 1 to 2 μB too high where those are about 2 μB or less. Plain r²SCAN also gives moments, small or large, to many metals that have no magnetic order."], "caution": "Some of these results are doubtful; see the notes after them.", "values": {"magnetic_order": "antiferromagnetic", "kind_of_order_is_decided_in_this_method": true, "net_moment_μB_per_formula_unit": 0.0, "site_moments_μB": {"V": [1.48, -1.48], "Sb": [0.07, -0.07], "Se": [0.09, -0.09]}, "with_spin_orbit": {"sizes_of_spin_moments_μB": {"V": 1.49}}, "without_it_on_the_same_k_points": {"sizes_of_spin_moments_μB": {"V": 1.49}}, "list_of_orders": [{"order": "the ground state's order (spins opposed in none of the V–V pairs at 3.09 Å, all at 4.67 Å and none at 5.75 Å)", "energy_meV_per_magnetic_atom": -17.7}, {"order": "spins opposed in none of the V–V pairs at 3.09 Å, all at 4.67 Å and all at 5.75 Å", "energy_meV_per_magnetic_atom": -15.0}, {"order": "parallel spins", "energy_meV_per_magnetic_atom": 0}, {"order": "spins opposed in none of the V–V pairs at 3.09 Å, none at 4.67 Å and all at 5.75 Å", "energy_meV_per_magnetic_atom": 3.8}, {"order": "spins opposed in all of the V–V pairs at 3.09 Å, all at 4.67 Å and none at 5.75 Å", "energy_meV_per_magnetic_atom": 91}]}, "structure": {"cell": {"a": 14.405, "b": 3.371, "c": 6.92, "beta": 122.98}, "sites": [["V", "4i", 0.2396, 0, 0.3075], ["Sb", "4i", 0.1507, 0, 0.8289], ["Se", "4i", 0.3886, 0, 0.7124]], "relaxed_in": "r²SCAN+rVV10", "starting_structure": "a calculated one from the Alexandria database"}, "ground_state": {"method": "r²SCAN+rVV10", "program": "dft", "energy_above_hull_meV_per_atom": 211}, "notes_on_the_results": {"notes": ["By their coarse meshes of k-points, the list's energies can be several meV off.", "Spins are parallel out to 3.37 Å, and opposed in all of the V–V pairs at 4.74 Å and in none at 5.65 Å.", "This is the lowest state found from 13 collinear starts. The list's distances and energies, per V, are from rougher runs with fewer k-points, on the structure relaxed from parallel spins. With the two compared states relaxed and with the full k-points, this state lies 27 meV per V below parallel spins. The list leaves out further states, from +70 up."]}}